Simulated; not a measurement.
{"case": "Na as an interstitial at the interface of Si₀.₇₅Ge₀.₂₅ on Si(110)", "method": "The results below are calculated by density functional theory, and not measured. Each follows the name of its functional. The learned potential PET-MAD relaxed 172 starting structures. From its lowest, the roomiest holes and displacements of the best, r²SCAN in our DFT code (PAW, 500 eV, Gaussian smearing of 0.1 eV) relaxed 32 to 0.02 eV/Å on a shifted 3×3 k-mesh, and gave the listed sites' values on 7×7. The cell keeps the clean superlattice's size. HSE06, also in our DFT code, ran on the whole cell at r²SCAN's structures. Its value is its difference from r²SCAN on 3×3, added to r²SCAN's. Taking that on 2×2 instead moves the energies and shifts that are given by up to 0.01 eV. Band edges are the bulk crystal's in the same functional, placed in the cell by the potential at its atoms. For the lower density, only each region's lowest site, and any undistorted rival of a distorted one, were relaxed again by r²SCAN in a wider cell, with spin where they had it and values on 3×4. The meshes leave a change of under about 0.03 eV between the densities unresolved. A site has spin only where a moment is given. Nothing has spin–orbit coupling.", "check_against_measurements": "Eight partition energies, of B, P and As between Si or Ge and SiGe and of Be and Zn at junctions on GaAs and InP, were compared with values worked out from measured concentrations, after scaling to the measured alloy where that differed. r²SCAN had the preferred side right in all eight and missed them by 0.05 eV (root mean square), and HSE06 by 0.07 eV, against 0.12 eV for guessing no preference. Arsenic was tested only against Ge, and the values on Si are means over two ordered alloys, of which that with 25% Ge gave P no preference. No measurement tested the segregation energies to the interface itself, the shifts, the offsets, any interstitial, any other dopant or host, or any other sort of junction.", "numerical_checks": "In 13 cases at such junctions, r²SCAN single points in VASP came within 0.02 eV of our DFT code's for one segregation energy each and any shift, and a finer k-mesh moved those by up to 0.02 eV. A longer search found no lower site for that energy. In eight more, with Li, Na, Cu, Br, Tl, Pb, Sc and Cd, r²SCAN in VASP came within 0.03 eV.", "limits": "This is one ordered interface at 0 K, with one dopant atom in each cell. It has no steps, dislocations, vacancies, clusters or second phases, which can dominate a real sample, and nothing tests whether so much of the dopant would dissolve.", "interface": "Calculated figures here are r²SCAN's, unless another method is named. The cell is a coherent (110) superlattice of 27 Å of Si and 27 Å of Si₀.₇₅Ge₀.₂₅, in the diamond structure, at r²SCAN's lattice constant of Si (a = 5.444 Å). The Si₀.₇₅Ge₀.₂₅ is compressed by 0.9% in the plane. The Si₀.₇₅Ge₀.₂₅ is an ordered stand-in for the random alloy, in which every atom has one Ge and three Si neighbours. The atoms and the period were relaxed in r²SCAN from the ideal lattice's sites. No intermixed or stepped interface was tried, and there are no dislocations.", "definitions": "The segregation energy is that of the cell with Na on the lowest site found at the interface, less that with it on the lowest found in one side's interior, both as an interstitial. It is negative where the dopant prefers the interface, which reaches from about 3.9 Å under the boundary to 3.9 Å over it. The boundary is the height at which Si, below, meets Si₀.₇₅Ge₀.₂₅. The energies in sites count from that lowest site at the interface. Every cell is neutral and has one dopant, so in an interior too the dopants form a sheet. Its carriers can pass to the other side, 1 to 2 nm away, so that reference isn't a bulk crystal's at a set Fermi level. The shift is the rise that the dopant gives to the bands of Si₀.₇₅Ge₀.₂₅ against those of Si, from the electrostatic potential at each side's deep atoms, followed along its slope to the boundary. Only one of the cell's two interfaces is doped. An offset is the edge of Si₀.₇₅Ge₀.₂₅ less that of Si. Na was also tried in place of Ge or Si, with DFT only where the potential put that near the lowest. Sites that replace different atoms are compared at the chemical potentials that the crystals Si and Si₃Ge set.", "warnings": ["The alloy is one ordered arrangement. In r²SCAN two such alloys on Si departed from a steady trend with Ge by about 0.1 eV in the conduction offset and 0.06 eV in donors' energies, so smaller values needn't have a random alloy's sign."], "dopant_density_in_1e14_per_cm2": 1.19, "segregation_energy_eV": {"from the interior of Si": {"r2SCAN": -0.15, "HSE06": -0.15}, "from the interior of Si₀.₇₅Ge₀.₂₅": {"r2SCAN": 0.01, "HSE06": 0.01}}, "band_offset_shift_eV": {"r2SCAN": null, "HSE06": null}, "lowest_site_at_the_interface": {"relaxed_in": "r2SCAN", "place": "the interface", "sort": "as an interstitial", "height_over_the_boundary_A": 2.9, "neighbours": "7 Si at 2.52 to 2.80 Å and 3 Ge at 2.53 to 2.80 Å"}, "partition_energy_eV": {"inside Si₀.₇₅Ge₀.₂₅ less inside Si": {"r2SCAN": -0.16, "HSE06": -0.16}}, "band_offsets_eV": {"r2SCAN": {"clean": {"valence": 0.18, "conduction": -0.09}}, "HSE06": {"clean": {"valence": 0.2, "conduction": -0.09}}}, "at_a_lower_density_in_r2SCAN": {"dopant_density_in_1e14_per_cm2": 0.6, "segregation_energy_eV": {"from the interior of Si": -0.17, "from the interior of Si₀.₇₅Ge₀.₂₅": 0.02}, "band_offset_shift_eV": null, "neighbours_at_the_interface": "7 Si at 2.52 to 2.81 Å and 3 Ge at 2.52 to 2.80 Å"}, "sites": [{"relaxed_in": "r2SCAN", "place": "the interior of Si", "sort": "as an interstitial", "height_over_the_boundary_A": -14.4, "neighbours": "10 Si at 2.51 to 2.78 Å", "counts_as_the_interface": false, "energy_eV": {"r2SCAN": 0.15, "HSE06": 0.15}}, {"relaxed_in": "r2SCAN", "place": "the interior of Si", "sort": "as an interstitial", "height_over_the_boundary_A": -12.5, "neighbours": "10 Si at 2.51 to 2.78 Å", "counts_as_the_interface": false, "energy_eV": {"r2SCAN": 0.15}}, {"relaxed_in": "r2SCAN", "place": "the interface", "sort": "as an interstitial", "height_over_the_boundary_A": -1.0, "neighbours": "9 Si at 2.51 to 2.80 Å and 1 Ge at 2.76 Å", "counts_as_the_interface": true, "energy_eV": {"r2SCAN": 0.12}, "band_offset_shift_eV": {"r2SCAN": null}}, {"relaxed_in": "r2SCAN", "place": "the interface", "sort": "as an interstitial", "height_over_the_boundary_A": 1.0, "neighbours": "3 Ge at 2.53 to 2.79 Å and 7 Si at 2.53 to 2.81 Å", "counts_as_the_interface": true, "energy_eV": {"r2SCAN": 0.0, "HSE06": 0.0}, "band_offset_shift_eV": {"r2SCAN": null, "HSE06": null}}, {"relaxed_in": "r2SCAN", "place": "the interface", "sort": "as an interstitial", "height_over_the_boundary_A": 1.0, "neighbours": "2 Ge at 2.51 to 2.78 Å and 8 Si at 2.52 to 2.81 Å", "counts_as_the_interface": true, "energy_eV": {"r2SCAN": 0.05}, "band_offset_shift_eV": {"r2SCAN": null}}, {"relaxed_in": "r2SCAN", "place": "the interface", "sort": "as an interstitial", "height_over_the_boundary_A": 2.9, "neighbours": "7 Si at 2.52 to 2.80 Å and 3 Ge at 2.53 to 2.80 Å", "counts_as_the_interface": true, "energy_eV": {"r2SCAN": 0.0, "HSE06": 0.0}, "band_offset_shift_eV": {"r2SCAN": null, "HSE06": null}}, {"relaxed_in": "r2SCAN", "place": "the interior of Si₀.₇₅Ge₀.₂₅", "sort": "as an interstitial", "height_over_the_boundary_A": 12.7, "neighbours": "3 Ge at 2.52 to 2.80 Å and 7 Si at 2.52 to 2.80 Å", "counts_as_the_interface": false, "energy_eV": {"r2SCAN": -0.01}}, {"relaxed_in": "r2SCAN", "place": "the interior of Si₀.₇₅Ge₀.₂₅", "sort": "as an interstitial", "height_over_the_boundary_A": 14.6, "neighbours": "7 Si at 2.53 to 2.80 Å and 3 Ge at 2.53 to 2.80 Å", "counts_as_the_interface": false, "energy_eV": {"r2SCAN": -0.01, "HSE06": -0.01}}], "change_in_an_electrons_potential_energy": {"about": "In r²SCAN, with the dopant on that lowest site: the median over the other atoms in slices of 4 Å, against the deep atoms of Si.", "height_over_the_boundary_A": [-25, -21, -17, -13, -10, -6, -2, 2, 6, 10, 14, 18, 21, 25], "eV": [0.03, 0.03, 0.02, 0.01, -0.02, -0.08, -0.19, -0.35, -0.26, -0.12, -0.04, 0.0, 0.02, 0.03]}, "why_null": ["For r²SCAN's shift, HSE06's shift, the lower density's shift and a shift in sites: the doped cell has a partly filled band or bent bands, so that the shift depends on where it's read."], "structures": {"about": "Cartesian positions in Å, both relaxed in r²SCAN. The doped one has the lowest site at the interface, and began from PET-MAD's relaxed structure. Atoms count from 1.", "cell": [[9.4299, 0.0, 0.0], [3.1433, 8.8906, 0.0], [0.0, 0.0, 54.2579]], "boundary_z": 26.69, "clean": ["Si -0.015 0.019 0.723", "Si 6.272 4.464 0.723", "Si 7.082 6.674 0.694", "Si 0.796 2.229 0.694", "Si 7.061 -0.008 0.693", "Si 3.918 4.437 0.693", "Si 3.150 2.212 0.707", "Si 9.436 6.657 0.707", "Si 3.925 7.783 2.631", "Si 7.069 3.338 2.630", "Si 6.284 7.782 2.619", "Si 9.428 3.337 2.619", "Si 6.284 1.113 2.619", "Si 3.141 5.558 2.619", "Si 3.930 1.110 2.634", "Si 10.217 5.555 2.634", "Si 3.139 2.227 4.552", "Si 9.427 6.672 4.551", "Si 7.069 6.668 4.545", "Si 0.782 2.223 4.546", "Si 7.073 0.002 4.546", "Si 3.929 4.448 4.546", "Si 0.000 0.000 4.557", "Si 6.286 4.445 4.557", "Si 3.926 1.113 6.475", "Si 10.213 5.559 6.475", "Si 6.285 7.780 6.472", "Si 9.428 3.336 6.473", "Si 3.928 7.780 6.479", "Si 7.071 3.335 6.480", "Si 6.285 1.113 6.472", "Si 3.141 5.558 6.472", "Si -0.002 0.001 8.402", "Si 6.284 4.447 8.402", "Si 7.071 6.669 8.398", "Si 0.784 2.224 8.399", "Si 7.070 0.001 8.398", "Si 3.926 4.446 8.398", "Si 3.141 2.224 8.400", "Si 9.428 6.669 8.401", "Si 3.927 7.781 10.326", "Si 7.070 3.336 10.326", "Si 6.285 7.781 10.324", "Si 9.428 3.336 10.324", "Si 6.285 1.113 10.324", "Si 3.142 5.558 10.324", "Si 3.928 1.112 10.325", "Si 10.214 5.558 10.325", "Si 3.141 2.223 12.250", "Si 9.428 6.669 12.249", "Si 7.070 6.669 12.249", "Si 0.784 2.224 12.249", "Si 7.070 0.001 12.249", "Si 3.927 4.446 12.249", "Si -0.002 0.001 12.250", "Si 6.284 4.446 12.251", "Si 3.927 1.113 14.175", "Si 10.214 5.558 14.175", "Si 6.285 7.781 14.175", "Si 9.428 3.335 14.175", "Si 3.928 7.780 14.174", "Si 7.071 3.335 14.174", "Si 6.285 1.112 14.175", "Si 3.142 5.558 14.175", "Si -0.001 0.001 16.098", "Si 6.285 4.446 16.099", "Si 7.071 6.669 16.100", "Si 0.784 2.223 16.100", "Si 7.071 0.001 16.101", "Si 3.927 4.447 16.100", "Si 3.142 2.224 16.099", "Si 9.428 6.669 16.100", "Si 3.928 7.780 18.023", "Si 7.071 3.335 18.023", "Si 6.285 7.780 18.025", "Si 9.429 3.335 18.026", "Si 6.285 1.112 18.026", "Si 3.142 5.557 18.027", "Si 3.927 1.113 18.024", "Si 10.214 5.557 18.024", "Si 3.142 2.222 19.949", "Si 9.429 6.668 19.949", "Si 7.071 6.670 19.952", "Si 0.785 2.224 19.952", "Si 7.071 0.000 19.952", "Si 3.929 4.445 19.952", "Si -0.001 0.002 19.945", "Si 6.285 4.447 19.945", "Si 3.930 1.110 21.873", "Si 10.217 5.555 21.873", "Si 6.284 7.779 21.879", "Si 9.427 3.334 21.879", "Si 3.926 7.782 21.868", "Si 7.070 3.336 21.867", "Si 6.287 1.113 21.878", "Si 3.144 5.558 21.877", "Si 0.000 -0.002 23.793", "Si 6.287 4.443 23.793", "Si 7.073 6.667 23.804", "Si 0.787 2.222 23.804", "Si 7.071 0.000 23.804", "Si 3.929 4.446 23.805", "Si 3.141 2.227 23.791", "Si 9.427 6.672 23.791", "Si 3.941 7.763 25.700", "Si 7.084 3.317 25.700", "Si 6.295 7.789 25.729", "Si 9.438 3.343 25.729", "Si 6.274 1.107 25.730", "Si 3.131 5.552 25.730", "Si 3.920 1.123 25.716", "Si 10.207 5.568 25.717", "Si 3.149 2.214 27.658", "Si 9.435 6.659 27.658", "Si 7.085 6.703 27.667", "Si 0.799 2.258 27.667", "Si 7.035 -0.001 27.667", "Si 3.892 4.444 27.667", "Ge -0.014 0.020 27.631", "Ge 6.273 4.465 27.631", "Si 3.937 1.100 29.586", "Si 10.224 5.545 29.586", "Si 6.313 7.774 29.617", "Si 9.456 3.328 29.617", "Ge 3.931 7.776 29.623", "Ge 7.075 3.331 29.623", "Si 6.283 1.084 29.617", "Si 3.139 5.530 29.617", "Si -0.003 0.005 31.581", "Si 6.283 4.451 31.580", "Si 7.046 6.670 31.565", "Si 0.760 2.225 31.566", "Si 7.080 0.026 31.566", "Si 3.936 4.472 31.566", "Ge 3.138 2.232 31.533", "Ge 9.424 6.676 31.532", "Si 3.937 7.769 33.492", "Si 7.080 3.324 33.492", "Si 6.283 7.753 33.515", "Si 9.427 3.308 33.515", "Si 6.313 1.106 33.515", "Si 3.169 5.551 33.515", "Ge 3.934 1.104 33.529", "Ge 10.220 5.550 33.529", "Si 3.139 2.230 35.480", "Si 9.425 6.675 35.481", "Si 7.078 6.693 35.465", "Si 0.792 2.247 35.465", "Si 7.047 0.003 35.465", "Si 3.904 4.448 35.465", "Ge -0.004 0.006 35.440", "Ge 6.283 4.451 35.440", "Si 3.936 1.102 37.393", "Si 10.223 5.547 37.392", "Si 6.312 7.774 37.415", "Si 9.456 3.329 37.414", "Ge 3.933 7.771 37.436", "Ge 7.078 3.326 37.435", "Si 6.283 1.085 37.415", "Si 3.140 5.530 37.415", "Si -0.006 0.008 39.385", "Si 6.281 4.453 39.384", "Si 7.047 6.672 39.365", "Si 0.760 2.227 39.365", "Si 7.077 0.024 39.365", "Si 3.934 4.470 39.365", "Ge 3.139 2.228 39.342", "Ge 9.425 6.673 39.341", "Si 3.935 7.770 41.296", "Si 7.079 3.325 41.295", "Si 6.282 7.753 41.316", "Si 9.426 3.308 41.316", "Si 6.312 1.106 41.315", "Si 3.169 5.552 41.315", "Ge 3.934 1.104 41.338", "Ge 10.220 5.550 41.338", "Si 3.136 2.231 43.287", "Si 9.423 6.676 43.287", "Si 7.076 6.692 43.266", "Si 0.789 2.247 43.266", "Si 7.046 0.004 43.266", "Si 3.903 4.450 43.265", "Ge -0.005 0.005 43.245", "Ge 6.281 4.450 43.244", "Si 3.934 1.103 45.199", "Si 10.221 5.549 45.199", "Si 6.313 7.775 45.215", "Si 9.456 3.330 45.215", "Ge 3.934 7.772 45.240", "Ge 7.077 3.327 45.240", "Si 6.281 1.086 45.216", "Si 3.138 5.531 45.215", "Si -0.008 0.010 47.188", "Si 6.279 4.455 47.188", "Si 7.047 6.672 47.166", "Si 0.760 2.227 47.166", "Si 7.076 0.025 47.165", "Si 3.932 4.470 47.165", "Ge 3.139 2.228 47.151", "Ge 9.426 6.673 47.151", "Si 3.932 7.773 49.100", "Si 7.076 3.328 49.100", "Si 6.279 7.753 49.114", "Si 9.423 3.308 49.114", "Si 6.313 1.108 49.114", "Si 3.170 5.553 49.114", "Ge 3.935 1.102 49.148", "Ge 10.222 5.549 49.149", "Si 3.134 2.234 51.095", "Si 9.420 6.680 51.095", "Si 7.074 6.695 51.063", "Si 0.788 2.250 51.063", "Si 7.045 0.005 51.064", "Si 3.902 4.451 51.064", "Ge -0.003 0.003 51.057", "Ge 6.283 4.449 51.057", "Si 3.921 1.121 53.023", "Si 10.208 5.566 53.023", "Si 6.323 7.781 53.014", "Si 9.467 3.336 53.014", "Ge 3.941 7.761 53.052", "Ge 7.085 3.316 53.051", "Si 6.271 1.078 53.013", "Si 3.128 5.523 53.013"], "doped": ["Si -0.016 0.019 0.721", "Si 6.270 4.464 0.721", "Si 7.081 6.674 0.691", "Si 0.794 2.228 0.691", "Si 7.060 -0.009 0.691", "Si 3.917 4.437 0.691", "Si 3.147 2.213 0.705", "Si 9.434 6.658 0.705", "Si 3.924 7.783 2.625", "Si 7.067 3.337 2.625", "Si 6.282 7.782 2.614", "Si 9.426 3.337 2.614", "Si 6.282 1.114 2.614", "Si 3.138 5.559 2.614", "Si 3.928 1.109 2.628", "Si 10.215 5.554 2.628", "Si 3.138 2.227 4.542", "Si 9.425 6.672 4.542", "Si 7.068 6.668 4.537", "Si 0.781 2.222 4.537", "Si 7.071 0.002 4.537", "Si 3.928 4.447 4.537", "Si -0.002 0.000 4.548", "Si 6.284 4.445 4.548", "Si 3.926 1.113 6.463", "Si 10.213 5.558 6.463", "Si 6.283 7.781 6.460", "Si 9.427 3.336 6.460", "Si 3.927 7.779 6.468", "Si 7.070 3.334 6.467", "Si 6.283 1.113 6.460", "Si 3.140 5.558 6.460", "Si -0.003 0.002 8.387", "Si 6.284 4.447 8.386", "Si 7.071 6.669 8.383", "Si 0.784 2.224 8.383", "Si 7.070 0.000 8.383", "Si 3.927 4.446 8.383", "Si 3.141 2.224 8.385", "Si 9.427 6.669 8.385", "Si 3.928 7.780 10.307", "Si 7.071 3.335 10.306", "Si 6.285 7.781 10.305", "Si 9.428 3.336 10.306", "Si 6.285 1.113 10.306", "Si 3.141 5.558 10.305", "Si 3.928 1.112 10.306", "Si 10.215 5.557 10.306", "Si 3.142 2.224 12.228", "Si 9.429 6.669 12.228", "Si 7.072 6.668 12.227", "Si 0.786 2.223 12.228", "Si 7.072 0.000 12.228", "Si 3.929 4.446 12.227", "Si -0.001 0.001 12.229", "Si 6.285 4.447 12.227", "Si 3.930 1.112 14.149", "Si 10.216 5.557 14.149", "Si 6.286 7.781 14.149", "Si 9.430 3.335 14.150", "Si 3.929 7.780 14.149", "Si 7.073 3.334 14.147", "Si 6.286 1.113 14.150", "Si 3.143 5.558 14.149", "Si 0.000 0.001 16.071", "Si 6.287 4.447 16.067", "Si 7.073 6.668 16.071", "Si 0.787 2.223 16.072", "Si 7.073 0.000 16.072", "Si 3.930 4.445 16.071", "Si 3.143 2.224 16.071", "Si 9.430 6.669 16.071", "Si 3.931 7.779 17.991", "Si 7.074 3.333 17.985", "Si 6.287 7.781 17.993", "Si 9.431 3.335 17.994", "Si 6.287 1.112 17.994", "Si 3.143 5.558 17.993", "Si 3.930 1.112 17.992", "Si 10.216 5.557 17.992", "Si 3.144 2.223 19.914", "Si 9.430 6.668 19.914", "Si 7.074 6.668 19.914", "Si 0.788 2.221 19.916", "Si 7.075 -0.002 19.916", "Si 3.931 4.445 19.914", "Si 0.000 0.001 19.910", "Si 6.287 4.448 19.900", "Si 3.935 1.108 21.833", "Si 10.218 5.552 21.833", "Si 6.285 7.780 21.837", "Si 9.430 3.333 21.839", "Si 3.929 7.781 21.832", "Si 7.074 3.333 21.815", "Si 6.289 1.111 21.838", "Si 3.144 5.560 21.836", "Si 0.000 0.000 23.756", "Si 6.284 4.449 23.728", "Si 7.075 6.670 23.760", "Si 0.797 2.219 23.759", "Si 7.073 -0.010 23.759", "Si 3.927 4.446 23.760", "Si 3.147 2.228 23.747", "Si 9.427 6.668 23.746", "Si 3.936 7.771 25.664", "Si 7.118 3.269 25.576", "Si 6.285 7.798 25.676", "Si 9.462 3.339 25.686", "Si 6.272 1.083 25.686", "Si 3.125 5.565 25.677", "Si 3.921 1.126 25.674", "Si 10.203 5.570 25.675", "Si 3.141 2.220 27.614", "Si 9.432 6.669 27.614", "Si 7.096 6.740 27.609", "Si 0.795 2.265 27.640", "Si 7.031 0.004 27.639", "Si 3.855 4.447 27.608", "Ge -0.020 0.029 27.594", "Ge 6.319 4.400 27.477", "Si 3.963 1.207 29.575", "Si 10.114 5.555 29.575", "Si 6.358 7.913 29.614", "Si 9.472 3.310 29.611", "Ge 3.898 7.822 29.619", "Ge 7.106 3.284 29.621", "Si 6.295 1.062 29.610", "Si 2.993 5.532 29.614", "Si -0.012 0.015 31.601", "Si 6.321 4.395 31.706", "Si 7.053 6.701 31.613", "Si 0.753 2.230 31.579", "Si 7.076 0.033 31.579", "Si 3.904 4.474 31.614", "Ge 3.130 2.235 31.563", "Ge 9.422 6.684 31.562", "Si 3.929 7.779 33.512", "Si 7.108 3.283 33.589", "Si 6.272 7.761 33.555", "Si 9.448 3.303 33.543", "Si 6.311 1.083 33.543", "Si 3.165 5.564 33.556", "Ge 3.935 1.107 33.560", "Ge 10.218 5.552 33.560", "Si 3.142 2.231 35.512", "Si 9.422 6.671 35.512", "Si 7.078 6.696 35.496", "Si 0.799 2.246 35.495", "Si 7.045 -0.006 35.496", "Si 3.900 4.450 35.497", "Ge -0.007 0.009 35.465", "Ge 6.278 4.457 35.492", "Si 3.938 1.101 37.418", "Si 10.222 5.544 37.419", "Si 6.311 7.775 37.443", "Si 9.458 3.328 37.441", "Ge 3.934 7.772 37.460", "Ge 7.080 3.322 37.476", "Si 6.282 1.083 37.441", "Si 3.138 5.531 37.444", "Si -0.007 0.008 39.407", "Si 6.280 4.454 39.416", "Si 7.046 6.671 39.390", "Si 0.760 2.224 39.388", "Si 7.078 0.024 39.388", "Si 3.934 4.470 39.390", "Ge 3.138 2.230 39.365", "Ge 9.424 6.674 39.365", "Si 3.934 7.770 41.314", "Si 7.078 3.324 41.320", "Si 6.281 7.754 41.336", "Si 9.424 3.308 41.335", "Si 6.311 1.107 41.335", "Si 3.167 5.552 41.337", "Ge 3.934 1.103 41.359", "Ge 10.220 5.548 41.359", "Si 3.136 2.231 43.304", "Si 9.422 6.676 43.304", "Si 7.076 6.693 43.284", "Si 0.790 2.248 43.283", "Si 7.045 0.003 43.282", "Si 3.902 4.449 43.284", "Ge -0.007 0.007 43.261", "Ge 6.280 4.453 43.265", "Si 3.933 1.104 45.213", "Si 10.219 5.549 45.213", "Si 6.310 7.776 45.230", "Si 9.454 3.331 45.230", "Ge 3.933 7.771 45.254", "Ge 7.076 3.326 45.256", "Si 6.279 1.086 45.229", "Si 3.136 5.531 45.230", "Si -0.009 0.010 47.198", "Si 6.277 4.455 47.200", "Si 7.045 6.672 47.177", "Si 0.758 2.227 47.176", "Si 7.075 0.026 47.176", "Si 3.931 4.471 47.177", "Ge 3.136 2.230 47.162", "Ge 9.423 6.675 47.162", "Si 3.930 7.774 49.108", "Si 7.074 3.329 49.109", "Si 6.277 7.754 49.122", "Si 9.420 3.308 49.122", "Si 6.311 1.110 49.122", "Si 3.167 5.555 49.122", "Ge 3.933 1.102 49.155", "Ge 10.220 5.547 49.155", "Si 3.132 2.235 51.099", "Si 9.419 6.680 51.099", "Si 7.074 6.695 51.068", "Si 0.787 2.250 51.068", "Si 7.043 0.005 51.068", "Si 3.900 4.451 51.068", "Ge -0.006 0.005 51.062", "Ge 6.281 4.450 51.062", "Si 3.920 1.121 53.024", "Si 10.206 5.566 53.024", "Si 6.320 7.782 53.015", "Si 9.464 3.337 53.015", "Ge 3.940 7.760 53.052", "Ge 7.083 3.315 53.052", "Si 6.269 1.078 53.015", "Si 3.126 5.523 53.015", "Na 5.517 5.533 29.588"]}, "run_times": ["r²SCAN relaxation in our DFT code, 27 runs (224 to 225 atoms): 134 to 534 s each on 16 vCPUs (AMD EPYC, Intel Xeon).", "search of the dopant's sites with the learned potential PET-MAD (224 atoms): 904 s on 16 vCPUs (AMD EPYC).", "r²SCAN relaxation in our DFT code, 10 runs (225 to 449 atoms): 118 to 498 s each on 32 vCPUs (AMD EPYC).", "r²SCAN single point in our DFT code, 14 runs (224 to 225 atoms): 60 to 390 s each on 16 vCPUs (AMD EPYC, Intel Xeon).", "r²SCAN single point in our DFT code, 13 runs (224 to 449 atoms): 272 to 694 s each on 32 vCPUs (AMD EPYC, Intel Xeon).", "HSE06 single point in our DFT code, 5 runs (224 to 225 atoms): 232 to 514 s each on 60 vCPUs (Intel Xeon).", "HSE06 single point in our DFT code, 5 runs (224 to 225 atoms): 107 to 147 s each on 32 vCPUs (AMD EPYC).", "r²SCAN band edges of a bulk crystal in our DFT code, 4 runs (2 to 8 atoms): 4 to 16 s each on 16 vCPUs (AMD EPYC).", "HSE06 band edges of a bulk crystal in our DFT code, 2 runs (2 to 8 atoms): 6 to 18 s each on 16 vCPUs (AMD EPYC)."]}